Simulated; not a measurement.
{"formula": "Sc2Cu2Zn3", "space_group": "C2/m", "property": "Bader charges", "method": {"name": "r²SCAN, with Bader's analysis of the density", "program": "our DFT code", "known_error": "In our tests on over 100 crystals, our DFT code's and VASP's mean charges of an element differed by 0.01 e in the median, and by about 0.3 e at most, in perchlorates, where our DFT code's match a calculation with all the electrons."}, "notes": ["Sites are numbered by element in the order of the structure's list, and are given only where an element's atoms differ by 0.05 e or more.", "A Bader charge is not an oxidation state: in a salt it's usually smaller, and in an alloy it also counts how the atoms share the space.", "Our own script averages the atoms' charges, and gives any maximum of the density on a bond between two like atoms of a non-metal or metalloid to those atoms.", "Electrons between the atoms, as in an electride, count as an atom's unless the density has a maximum there."], "values": {"mean_charges_e": {"Sc": 1.52, "Cu": -0.95, "Zn": -0.38}, "charges_of_unlike_sites_e": {"Zn1": -0.32, "Zn2": -0.41}, "mean_basin_volumes_Å3": {"Sc": 11.8, "Cu": 17.9, "Zn": 16.9}}, "structure": {"cell": {"a": 9.038, "b": 4.129, "c": 6.35, "beta": 111.79}, "sites": [["Sc", "4i", 0.3568, 0, 0.2282], ["Cu", "4i", 0.355, 0, 0.7947], ["Zn", "2a", 0, 0, 0], ["Zn", "4i", 0.1196, 0, 0.4354]], "relaxed_in": "r²SCAN", "starting_structure": "a calculated one from the Alexandria database"}, "ground_state": {"method": "r²SCAN", "program": "our DFT code", "energy_above_hull_meV_per_atom": 18, "magnetic_order": "none"}, "run_times": {"this_property": ["Our DFT code, r²SCAN single point with Bader charges (7 atoms, 864 k-points): 17 s on 16 vCPUs (AMD EPYC)."]}}